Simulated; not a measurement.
{"formula": "ZnCr2O4", "space_group": "Fd-3m", "property": "band gap", "method": {"name": "HSE06, without phonons or spin–orbit coupling", "program": "dft", "known_error": "In our tests on 44 magnetic insulators of 3d metals, HSE06 missed the measured gap, mostly an edge of absorption, by 0.7 eV on average, and was usually too wide."}, "notes": ["Whether the gap is direct is judged in the zone of the magnetic cell, which is twice as large as the crystal's primitive cell and folds its bands.", "Excitations within a partly filled d shell can absorb light far below this gap.", "The remaining notes are on the crystal's structure and ground state.", "r²SCAN+U can choose the wrong magnetic order, or give one to a crystal that really has none."], "caution": "The crystal's structure or ground state is in some doubt; see the notes after the results.", "values": {"band_gap_eV": 4.59, "gap_type": "direct", "least_direct_gap_eV": 4.59, "sizes_of_the_largest_moments_within_atomic_spheres_μB": {"Cr": 2.46}}, "structure": {"origin_choice": 2, "cell": {"a": 8.33}, "sites": [["Zn", "8a", 0.125, 0.125, 0.125], ["Cr", "16d", 0.5, 0.5, 0.5], ["O", "32e", 0.2612, 0.2612, 0.2612]], "relaxed_in": "r²SCAN+U (U = 1 eV on Cr)", "starting_structure": "a calculated one from the Open Quantum Materials Database"}, "ground_state": {"method": "r²SCAN+U", "program": "dft", "energy_above_hull_meV_per_atom": 0, "band_gap_eV": 3.09, "magnetic_order": "antiferromagnetic"}, "notes_on_the_results": {"notes": ["The remaining notes are on the crystal's structure and ground state.", "The crystal's relaxation began in space group I4_1/amd with 14 atoms in the primitive cell, and ended within 0.03 Å of the higher symmetry of space group Fd-3m.", "Learned potentials relaxed some other structures of this formula and put them higher, and DFT didn't calculate them, so one may still be lower.", "In its magnetic order, a distortion strains the crystal by up to 0.2% and shifts atoms by up to 0.01 Å, which is averaged out in the structure that is given."]}, "run_times": {"this_property": ["HSE06 single point (28 atoms, 32 k-points, spin-polarised): 41 s on 16 vCPUs (AMD EPYC)."]}}